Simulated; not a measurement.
{"formula": "HfMnFeAl", "space_group": "F-43m", "property": "magnetocrystalline anisotropy and orbital moments", "method": {"name": "r²SCAN with spin–orbit coupling, by second variation with a local stand-in for r²SCAN's exchange–correlation kernel in the spins' response", "program": "dft", "known_error": "We haven't tested its orbital moments against measurements."}, "notes": ["Orbital moments are means over a site's atoms, within atomic spheres, in second variation, and positive where parallel to the atom's spin.", "The finest k-mesh has 256 points, with 135 empty bands and a smearing of 0.1 eV.", "The remaining notes are on the crystal's structure and ground state.", "r²SCAN puts the magnetic metals Cr, Fe and Co too low in energy beside many of their compounds, so one that has been made can seem unstable, most of all where that element is among its competing phases.", "r²SCAN can give a metal moments that are too large, or that the real one lacks, and can choose the wrong order."], "caution": "The crystal's structure or ground state is in some doubt; see the notes after the results.", "structure": {"cell": {"a": 6.2}, "sites": [["Hf", "4a", 0, 0, 0], ["Mn", "4c", 0.25, 0.25, 0.25], ["Fe", "4d", 0.75, 0.75, 0.75], ["Al", "4b", 0.5, 0.5, 0.5]], "relaxed_in": "r²SCAN", "starting_structure": "a calculated one from the Open Quantum Materials Database"}, "values": {"anisotropy_constant_MJ_per_m3": null, "spin_magnetisation_T": 0.79, "orbital_moments_μB": {"spins along a": {"Hf": -0.024, "Mn": -0.02, "Fe": 0.037}}}, "ground_state": {"method": "r²SCAN", "program": "dft", "energy_above_hull_meV_per_atom": 100, "magnetic_order": "ferrimagnetic"}, "notes_on_the_results": {"notes": ["In the calculated order, spins are opposed in 1/4 of the Fe–Mn pairs at 3.10 Å and in half of the Fe–Fe pairs at 4.38 Å. The real crystal's pattern can be another.", "Spin–orbit coupling is added to the collinear state by second variation. In r²SCAN the spin moments within atomic spheres are Hf −0.32; Mn 3.47 and 3.33; Fe 2.24 and −1.19; Al −0.07 μB.", "The crystal and its order are cubic, so to second order in the coupling no direction is favoured. The fourth-order constant that is left isn't calculated. In a metal it is usually some hundredths of a MJ/m³, but can be much more where an atom has a large orbital moment.", "The remaining notes are on the crystal's structure and ground state.", "In its magnetic order, a distortion shifts atoms by up to 0.01 Å, which is averaged out in the structure that is given."]}, "run_times": {"this_property": ["r²SCAN single point with force-theorem magnetic anisotropy (16 atoms, 256 k-points, spin-polarised): 52 s on 16 vCPUs (AMD EPYC)."]}}